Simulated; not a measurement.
{"formula": "AgCuS", "space_group": "Pnma", "property": "point defect", "of": {"defect": "interstitial S"}, "method": {"name": "HSE06 supercell at one k-point, with the atoms held where r²SCAN left them after a search in PBEsol, and corrected for its size", "program": "VASP 6.6.1, with our DFT code for the band gap and the permittivities, and pydefect 0.10.1 for the correction"}, "notes": ["Charges from 0 to −2 were calculated, in a supercell of 48 atoms whose images lie 10.3 Å apart. There, at one mean-value k-point, away from Γ, VASP relaxed nine defect structures with PBEsol, and then, with r²SCAN, the best at each charge that the defect held. A relaxation stops, often at its first step in the second functional, once it is predicted to gain under 4 meV more in the first or 8 meV in the second, and that gain is counted. One that runs out of steps may have up to 50 meV left. The size correction (after Kumagai and Oba) uses a static permittivity of 12 to 22 by axis.", "Only its likeliest places were calculated, so a lower one may have been missed. Only the nearest neighbours are listed, so longer bonds may be left out.", "The remaining notes are on the crystal's structure and ground state.", "A measured crystal that otherwise matches it is reported with a distortion to a lower symmetry, which the calculated one lacks.", "r²SCAN puts Cu's and Ag's filled d levels too high, so such a compound's gap is typically 0.6 to 1.1 eV too narrow, and can close."], "caution": "Some of these results are doubtful; see the notes after them.", "structure": {"cell": {"a": 8.156, "b": 3.98, "c": 6.577}, "sites": [["Ag", "4c", 0.0127, 0.25, 0.1787], ["Cu", "4c", 0.24, 0.25, 0.8015], ["S", "4c", 0.2268, 0.25, 0.4519]], "relaxed_in": "r²SCAN", "starting_structure": "a measured one from the Crystallography Open Database"}, "values": {"host_band_gap_eV": 1.22, "stable_charges": null, "transition_levels": [{"charges": "0/-2", "above_valence_band_eV": null, "below_conduction_band_eV": null}]}, "ground_state": {"method": "r²SCAN", "program": "our DFT code", "energy_above_hull_meV_per_atom": 17, "magnetic_order": "none"}, "notes_on_the_results": {"notes": ["VASP then ran HSE06 on three of the defect's structures and on the perfect cell, with the atoms held. Those are the states that were stable in r²SCAN or might become so, and the hybrid hasn't tested any other charge. The valence-band top is the perfect cell's highest level, moved by r²SCAN's step from its k-point to the true top, and the gap of 1.2 eV is HSE06's by our DFT code.", "The study in r²SCAN has these doubts. At a charge of −1 the search missed a lower structure, that of the next charge, so its energy and levels aren't settled. That charge may be the lowest in mid-gap, so the energy there isn't settled. The hybrid ran only on its structures, so a level beside a charge of −1 isn't settled here either.", "As the Fermi level rises through the gap, the defect's charge seems to go from 0 to −2. (0/−2) isn't settled, and came out 1.17 eV above the valence-band top and 0.05 eV below the conduction-band bottom. It takes more than one electron at once (negative U), and there the charge −1 lies 0.38 eV higher. No positive state was found to be stable in the gap.", "Counting from the valence-band top, the study from r²SCAN's energies, in the same gap, has (0/−2) at 1.14 eV. Not all of that study's levels are settled.", "At a charge of −2, it has 2 Cu at 2.24 to 2.36 Å and 3 Ag at 2.53 to 2.61 Å, and one S atom has moved 0.7 Å away from it. At a charge of 0, it has 1 S at 2.14 Å, 1 Cu at 2.26 Å and 1 Ag at 2.50 Å, and one Ag atom has moved 1.6 Å away from it.", "No run was made at a positive charge, since the search stops where PBEsol shows no level of the defect's own for more holes, so such a state isn't ruled out. That near the conduction-band bottom, and at so high a charge, (0/−2) may not lie in the gap at all, given the error of the correction for the cell's size.", "The remaining notes are on the crystal's structure and ground state.", "The crystal's relaxation began in space group Pmc2_1 with 12 atoms in the primitive cell, and ended within 0.03 Å of the higher symmetry of space group Pnma."], "on_the_method": {"known_error": "This sort of defect wasn't checked systematically, but donors' levels deeper than 0.1 eV were 0.3 eV from measured ones on average, and anion vacancies' 0.5 eV."}}, "run_times": {"this_property": ["Our DFT code, r²SCAN single point, 2 runs (12 atoms): 11 s (54 k-points) and 27 s (200 k-points) on 4 vCPUs (AMD EPYC).", "Our DFT code, HSE06 single point with band energies (12 atoms, 72 k-points, bands at 2 k-points): 1.9 min on 16 vCPUs (AMD EPYC).", "Our DFT code, r²SCAN single point with band energies (12 atoms, 108 k-points, bands at 4 k-points): 17 s on 4 vCPUs (AMD EPYC).", "Our DFT code, r²SCAN DFPT Γ-point phonons, permittivity and Born charges with their ground state (12 atoms, 200 k-points, further k-points of its own for the field's response): 2.9 min on 16 vCPUs (AMD EPYC).", "pydefect, finite-size charge corrections, 8 runs: 2 to 3 s each on 4 vCPUs, summing to 21 s.", "Its runs, timed or not, include those on the perfect crystal, and the semilocal search for the defect's structures."]}}